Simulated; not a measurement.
{"formula": "Sr3GeO5", "space_group": "P4/ncc", "property": "spin–orbit splittings at the band edges", "method": {"name": "r²SCAN with spin–orbit coupling", "program": "dft", "known_error": "In our tests on 11 semiconductors with no atom heavier than tellurium, r²SCAN's split-off energies were typically 5% under the measured ones (in Carrier and Wei, arXiv:cond-mat/0403409), while its gaps are usually too narrow, and its spin splittings have had only one test against measurement (Sakano et al., arXiv:1205.3005)."}, "notes": ["The bands, and so the gap, were made self-consistent with spin–orbit coupling, with no atom moved.", "The crystal has an inversion, which with time reversal keeps every level twofold, so no band's spins are split.", "The remaining notes are on the crystal's structure and ground state.", "The gap in r²SCAN is typically 20 to 30% too narrow, by our tests."], "values": {"r²SCAN_gap_without_the_coupling_eV": 3.67, "r²SCAN_gap_with_the_coupling_eV": 3.67, "valence_top_at": "Γ", "conduction_bottom_at": "Γ", "valence_spin_splitting_meV": 0, "valence_spin_splitting_coefficient_α_eV_Å": 0, "conduction_spin_splitting_meV": 0, "conduction_spin_splitting_coefficient_α_eV_Å": 0}, "structure": {"origin_choice": 2, "cell": {"a": 7.074, "c": 11.116}, "sites": [["Sr", "4c", 0.25, 0.25, 0.0114], ["Sr", "8f", 0.0558, 0.9442, 0.25], ["Ge", "4b", 0.75, 0.25, 0], ["O", "4c", 0.25, 0.25, 0.2921], ["O", "16g", 0.0755, 0.663, 0.4023]], "relaxed_in": "r²SCAN", "starting_structure": "a calculated one from the Alexandria database"}, "ground_state": {"method": "r²SCAN", "program": "dft", "energy_above_hull_meV_per_atom": 6, "magnetic_order": "none"}, "notes_on_the_results": {"notes": ["Without the coupling, neither edge is a threefold level that lies clear of the other bands, so no split-off energy is given."]}, "run_times": {"this_property": ["r²SCAN+SOC single point with band energies (36 atoms, 16 k-points, with a search for the band edges over many further k-points): 39 s on 16 vCPUs (AMD EPYC)."]}}